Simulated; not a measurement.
{"formula": "AgHgBrF2", "space_group": "P2_1/m", "property": "band gap", "method": {"name": "HSE06, without phonons or spin–orbit coupling, but for the values that name the coupling", "program": "dft", "known_error": "In our tests on 80 compounds of Cu or Ag, HSE06 missed the measured gap by 0.35 eV on average, and was usually too narrow."}, "notes": ["The change that spin–orbit coupling makes to the gap is from HSE06 made self-consistent with it.", "Coordinates of k are in the reciprocal axes of the conventional cell."], "structure": {"cell": {"a": 6.101, "b": 4.205, "c": 7.629, "beta": 105.5}, "sites": [["Ag", "2e", 0.2341, 0.25, 0.4401], ["Hg", "2e", 0.1919, 0.25, 0.9036], ["Br", "2e", 0.5327, 0.25, 0.7737], ["F", "2e", 0.0097, 0.25, 0.1172], ["F", "2e", 0.9448, 0.25, 0.6164]], "relaxed_in": "r²SCAN+rVV10", "starting_structure": "a calculated one from the Alexandria database"}, "values": {"band_gap_eV": 1.75, "gap_type": "indirect", "valence_top_at": "zone-boundary point k = (0.5, 0, 0)", "conduction_bottom_at": "Γ", "least_direct_gap_eV": 1.92, "least_direct_gap_at": "Γ", "band_gap_with_spin_orbit_eV": 1.71, "least_direct_gap_with_spin_orbit_eV": 1.87}, "ground_state": {"method": "r²SCAN+rVV10", "program": "dft", "energy_above_hull_meV_per_atom": 52, "band_gap_eV": 0.67, "band_gap_with_spin_orbit_eV": 0.63, "magnetic_order": "none"}, "run_times": {"this_property": ["HSE06 single point with band energies, 2 runs (10 atoms): 14 s (24 k-points, bands at 1 k-point) and 39 s (80 k-points, bands at 5 k-points) on 16 vCPUs (Intel Xeon).", "HSE06+SOC single point with band energies (10 atoms, 24 k-points, bands at 1 k-point): 99 s on 16 vCPUs (Intel Xeon).", "Together these used 41 vCPU-minutes."]}}